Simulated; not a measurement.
{"formula": "RbLiCrO4", "space_group": "P6_3", "property": "refractive index and optical absorption", "method": {"name": "r²SCAN by independent particles, moved to HSE06's gap, without excitons, local fields, phonons or spin–orbit coupling", "program": "dft", "known_error": "In our tests on 54 crystals with direct gaps over 1.2 eV, it missed the refractive index measured below the gap by 3% on average, while Abbe numbers were about a quarter too high, and absorption near the edge was often only half the measured."}, "notes": ["The chromate ion also absorbs light below this gap, by an excitation within the ion, so the gap is no edge of absorption. The onsets and the Abbe number are then too high, and the index too low.", "The onsets share the error of HSE06's gap. We have no test on chromates, and in our tests on 35 oxides of other early transition metals with wide gaps, HSE06 lay 1.0 eV above the measured edge of absorption on average.", "The remaining notes are on the crystal's structure and ground state.", "In a chromate or an alkali metal's vanadate, the gap in r²SCAN can be too wide, as four were by 15 to 23% in our tests."], "structure": {"cell": {"a": 5.363, "c": 9.194}, "sites": [["Rb", "2a", 0, 0, 0], ["Li", "2b", "1/3", "2/3", 0.1846], ["Cr", "2b", "1/3", "2/3", 0.7965], ["O", "2b", "1/3", "2/3", 0.9751], ["O", "6c", 0.0371, 0.384, 0.7396]], "relaxed_in": "r²SCAN", "starting_structure": "a calculated one from the Materials Project"}, "values": {"refractive_index_at_long_wavelengths": 1.82, "electronic_permittivity": 3.32, "refractive_index_at_589_nm": 1.88, "birefringence_at_long_wavelengths": 0.0, "birefringence_at_589_nm": 0.004, "abbe_number": 19, "onset_of_direct_absorption_at_1_per_μm_eV": 4.48, "onset_above_band_gap_eV": 0.06, "onset_of_direct_absorption_at_10_per_μm_eV": 4.49, "direct_absorption_at_589_nm_per_μm": 0, "efficiency_of_an_ideal_solar_cell_0.5_μm_thick_by_direct_absorption_percent": 0.0}, "ground_state": {"method": "r²SCAN", "program": "dft", "energy_above_hull_meV_per_atom": 0, "magnetic_order": "none"}, "notes_on_the_results": {"notes": ["Every transition is moved up by 1.17 eV, which makes the least direct gap 4.48 eV, as in HSE06. The band gap in HSE06 is 4.42 eV, and without phonons nothing is absorbed between the two.", "The transition across r²SCAN's least direct gap, at M, is weak: its Kane energy 2|p|²/m is 0.29 eV, as a mean over polarisations (0.00 across c and 0.86 along c). No transition at that point up to 3.0 eV higher has a mean Kane energy of 1 eV. But absorption is strong just above that gap, so the transition across the least direct gap doesn't describe the edge.", "The polarisations' onsets lie close together: their spread, from where one reaches 1 per μm to where all do, is 0.03 eV.", "Up to 11 eV, the mean ε₂, smoothed, has 6 peaks, of which the lowest in energy and the most prominent are 6.9 at 4.8 eV, 4.2 at 6.7 eV, 5.7 at 8.6 eV and 3.5 at 9.9 eV."]}, "run_times": {"this_property": ["HSE06 single point with band energies (14 atoms, 32 k-points, bands at 4 k-points): 20 s on 16 vCPUs (AMD EPYC).", "r²SCAN single point with independent-particle optics, 2 runs (14 atoms, 81 k-points): 15 s (1 k-point for the optics, 34 empty bands) and 5.4 min (57 empty bands) on 4 vCPUs (AMD EPYC).", "Together these used 28 vCPU-minutes."]}}